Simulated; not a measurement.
{"formula": "YN", "space_group": "Fm-3m", "property": "relaxed structure and ground state", "method": {"name": "MS2", "program": "VASP 6.6.1", "in_general": "The crystal is relaxed with density functional theory in VASP, a plane-wave PAW code, using MS2, a meta-GGA functional, with spin. DFT starts from a learned potential's guess (PET-MAD or PET-OMat) where that lies near the starting structure, and from the starting structure too where the guess goes far. A few collinear magnetic orders are tried wherever a moment survives, and the relaxation keeps the starting symmetry unless such an order lowers it. All this is at 0 K, for perfectly ordered crystals, without zero-point energy, spin–orbit coupling, a Hubbard U or long-range dispersion forces. VASP gives the energies, forces and stresses, and our own optimiser moves the atoms and the cell, with the stress corrected for the finite cutoff. In our tests, runs on one structure settled in states up to 0.17 eV per atom apart, and volumes were up to 8% too small."}, "values": {"volume_Å3_per_atom": 14.57, "density_g_per_cm3": 5.86, "formation_energy_eV_per_atom": -1.809, "band_gap_eV": 0.39, "least_direct_gap_eV": 0.8, "magnetic_order": "none"}, "structure": {"cell": {"a": 4.885}, "sites": [["Y", "4a", 0, 0, 0], ["N", "4b", 0.5, 0.5, 0.5]], "relaxed_in": "MS2", "starting_structure": "a measured one from the Crystallography Open Database", "before_relaxation": {"space_group": "Fm-3m", "cell": {"a": 4.894}, "sites": [["Y", "4a", 0, 0, 0], ["N", "4b", 0.5, 0.5, 0.5]]}}, "measured": ["Measured at an unlisted temperature: a = 4.894 Å (High Temperatures-High Pressures 22, 453, 1990; COD 1538753). The relaxed volume is 0.6% smaller."], "notes_on_the_results": {"notes": ["Relaxed YN: space group Fm-3m, 2 atoms in the primitive cell, 14.57 Å³ per atom, 5.86 g/cm³", "Neighbours: Y has 6 N at 2.44 Å and 12 Y at 3.45 Å [YN₆ octahedron]. N has 6 Y at 2.44 Å.", "Formation energy: −1.809 eV per atom, from hcp Y (space group P6_3/mmc, ferromagnetic in MS2, unlike the real metal) and N₂ molecules.", "Magnetism: no moments survive from a start with parallel spins.", "Band gap (MS2): 0.39 eV, indirect, from Γ to X. The least direct gap is 0.80 eV, at X."]}, "run_times": {"this_calculation": ["VASP, MS2 single point, 3 runs (2 atoms): from 18 s (6×6×6 k-mesh, spin-polarised, light settings) to 33 s (12×12×12 k-mesh) on 4 vCPUs (AMD EPYC), summing to 73 s.", "The learned potential PET-OMat, finite-difference Hessian to precondition DFT's relaxation (2 atoms): 8 s on 4 vCPUs (AMD EPYC).", "VASP, MS2 relaxation (2 atoms, 7×7×7 k-mesh, 3 steps): 45 s on 4 vCPUs (AMD EPYC).", "VASP, MS2 single point with band energies (2 atoms, 9×9×9 k-mesh, bands at 151 k-points): 59 s on 4 vCPUs (AMD EPYC).", "Together these used 12 vCPU-minutes."]}}